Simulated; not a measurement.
{"formula": "Cu4TiS4", "space_group": "I-42m", "property": "thermal expansion", "method": {"name": "the quasi-harmonic approximation to first order (Grüneisen's relation), by finite displacements in r²SCAN", "program": "The DFT code for the forces and stresses, with our own scripts for the phonons and their sums", "known_error": "In our test of r²SCAN on 31 insulators without moments, mostly simple and all bonded in three dimensions, the mean coefficient near 300 K was typically 9% from the measured one, and nine in ten were within 20%, while the seven whose axes were compared, all uniaxial, were typically 1 × 10⁻⁶/K off along an axis and 4 at worst, which a crystal that expands more may exceed."}, "notes": ["The phonons are frozen waves at 3 special wavevectors, in supercells of up to 36 atoms, with the crystal pulled and pushed by up to 0.8%.", "The modes and the stiffness are kept as at 0 K, so above 300 K a real crystal's coefficient usually rises further than these do.", "The full quasi-harmonic approximation, which lets the crystal soften as it swells, tends to overshoot in insulators. Here the full approximation takes each frequency as a straight line in the strain. In our test on seven cubic crystals, a fifth to a third of its rise over the first-order value came from that simplification.", "The listed modes are at the volume of 0 K, and their Grüneisen parameters are for pressure from all sides. A single mode's is less sure than a group's, above all at a low frequency.", "Left out are defects, melting and other changes of phase, and any anharmonicity beyond the modes' shift with strain.", "A mean coefficient is over the directions, and at one temperature unless a range is named. The bulk moduli are Reuss's bound. Those at 0 and 300 K are the static lattice's at those temperatures' volumes, so they have only the softening that comes from swelling. The modes are grouped by frequency, and their Grüneisen parameters are weighted by heat capacity. Those, the thermal pressures and any compliances are at the volume of 0 K with zero-point motion, and the mean coefficient is the thermal pressure over three times the modulus there.", "Wavevectors q are in the reciprocal axes of the conventional cell.", "The remaining notes are on the crystal's structure and ground state.", "r²SCAN puts Cu's and Ag's filled d levels too high, so such a compound's gap is typically 0.6 to 1.1 eV too narrow, and can close."], "caution": "Some of these results are doubtful; see the notes after them.", "structure": {"cell": {"a": 5.414, "c": 10.552}, "sites": [["Cu", "4c", 0, 0.5, 0], ["Cu", "4e", 0, 0, 0.2585], ["Ti", "2a", 0, 0, 0], ["S", "8i", 0.2442, 0.2442, 0.1253]], "relaxed_in": "r²SCAN", "starting_structure": "a calculated one from the Materials Project"}, "values": {"mean_linear_expansion_at_300_K_1e-6_per_K": 12.8, "expansion_by_axis_at_300_K_1e-6_per_K": {"a": 14.3, "b": 14.3, "c": 9.8}, "thermal_pressure_by_axis_at_300_K_MPa_per_K": {"a": 3.3, "b": 3.3, "c": 2.9}, "compliances_at_0_K_per_TPa": {"S11 + S12": 8.17, "S13": -4.36, "S33": 13.5}, "mean_linear_expansion_by_temperature_1e-6_per_K": {"100 K": 7.4, "200 K": 11.5, "300 K": 12.8, "400 K": 13.4, "500 K": 13.7, "700 K": 13.9, "1000 K": 14.0, "1300 K": null}, "mean_linear_expansion_from_300_to_1000_K_1e-6_per_K": 13.7, "fully_quasi_harmonic_expansion_at_300_K_1e-6_per_K": 13.9, "mean_gruneisen_parameter_at_300_K": 1.43, "mean_frequency_by_third_of_the_modes_cm-1": {"lowest": 89, "middle": 195, "highest": 336}, "gruneisen_parameter_by_third_of_the_modes": {"lowest": 1.2, "middle": 1.9, "highest": 1.2}, "part_of_mean_expansion_by_third_of_the_modes_1e-6_per_K": {"lowest": 3.8, "middle": 5.8, "highest": 3.3}, "thermal_pressure_at_300_K_MPa_per_K": 3.1, "zero_point_swelling_percent_of_volume": 0.65, "volume_at_300_K_Å3_per_atom": 17.42, "density_at_300_K_g_per_cm3": 4.56, "static_bulk_modulus_GPa": 84, "bulk_modulus_at_0_K_GPa": 81, "bulk_modulus_at_300_K_GPa": 78, "heat_capacity_at_constant_pressure_at_300_K_J_per_K_mol_atoms": 22.9, "specific_heat_at_300_K_J_per_g_K": 0.48, "calculated_wavevectors": [{"at": "q = (0, 0, 1/2)", "percent_of_zone": 25.0, "modes_as_cm-1_and_gruneisen_parameter": [[43, -0.2], [43, -0.2], [70, 2.1], [78, -0.6], [78, -0.6], [86, 0.2], [113, 3.9], [113, 3.9], [121, 2.0], [130, 1.7], [133, 1.7], [133, 1.7], [203, 2.05], [216, 2.43], [216, 2.43], [234, 1.74], [234, 1.74], [247, 1.65], [254, 1.15], [255, 1.23], [255, 1.23], [264, 1.17], [272, 1.16], [397, 1.36], [436, 1.26], [436, 1.26], [450, 1.12]]}, {"at": "q = (1/2, 0, 0)", "percent_of_zone": 50.0, "modes_as_cm-1_and_gruneisen_parameter": [[59, -0.9], [69, -0.1], [79, 0.7], [83, 0.1], [87, 0.9], [98, 1.1], [108, 4.4], [115, 3.5], [125, 2.1], [128, 1.8], [133, 1.9], [158, 1.6], [209, 2.39], [210, 2.07], [222, 2.12], [224, 1.78], [241, 1.52], [241, 1.73], [252, 1.29], [254, 1.19], [261, 1.37], [264, 1.2], [268, 1.06], [390, 1.42], [431, 1.24], [445, 1.21], [448, 1.15]]}, {"at": "q = (1/2, 1/2, 1/2)", "percent_of_zone": 25.0, "modes_as_cm-1_and_gruneisen_parameter": [[51, -2.5], [64, -0.8], [64, -0.8], [84, 1.8], [84, 1.8], [90, 1.2], [124, 1.8], [124, 2.8], [124, 2.8], [130, 2.0], [142, 1.1], [168, 1.7], [208, 2.42], [208, 2.42], [212, 2.08], [229, 1.91], [233, 1.71], [233, 1.71], [242, 1.39], [245, 1.62], [266, 1.07], [278, 1.12], [278, 1.12], [399, 1.38], [442, 1.18], [442, 1.18], [445, 1.18]]}]}, "ground_state": {"method": "r²SCAN", "program": "dft", "energy_above_hull_meV_per_atom": 0, "magnetic_order": "none"}, "notes_on_the_results": {"notes": ["As a check, a set that samples the zone more coarsely (one special wavevector, in a supercell of 18 atoms) gives a mean coefficient of 13.3 × 10⁻⁶/K and a mean Grüneisen parameter of 1.48, both at 300 K. Along an axis the two sets' coefficients differ by up to 0.5 × 10⁻⁶/K. Both sets were chosen by the learned potentials PET-OMAD and PET-MAD, which give 13.7 and 14.0 × 10⁻⁶/K for the mean coefficient at 300 K, on structures that the potentials relaxed and DFT didn't.", "By 1300 K its length along an axis has changed by over 1.7%, beyond which this first-order theory isn't trusted. At face value, and if the crystal stays solid, its mean coefficient is 14.1 × 10⁻⁶/K at 1300 K, which isn't counted as a result.", "In the coarser set of wavevectors, the Grüneisen parameters of the groups of modes differ by up to 0.12, and their mean frequencies by up to 3%.", "Modes with a negative Grüneisen parameter cancel 5% of what the rest adds to the mean coefficient. In the coarser set that share is 2%.", "In DFT the crystal has no imaginary mode at the wavevectors that were calculated for these numbers, near the volume that zero-point motion gives it. It is stable throughout the zone in the learned potentials PET-OMAD, PET-MAD and PET-OMat, on structures that the potentials relaxed and DFT didn't.", "A separate calculation of its harmonic spectrum, by frozen waves, found no imaginary mode at its own wavevectors."]}, "run_times": {"this_property": ["The learned potential PET-OMAD, relaxation, and quasi-harmonic phonons in supercells (9-atom unit cell): 41 s on 4 vCPUs (Intel Xeon).", "The learned potential PET-MAD, relaxation, and quasi-harmonic phonons in supercells (9-atom unit cell): 2.1 min on 4 vCPUs (AMD EPYC).", "The learned potential PET-OMat, relaxation, and quasi-harmonic phonons in supercells (9-atom unit cell): 83 s on 4 vCPUs (AMD EPYC).", "r²SCAN single point, 16 runs (9 atoms, 147 k-points): 7 to 18 s each on 4 vCPUs, summing to 2.8 min.", "r²SCAN single point, 124 runs: from 10 s (18 atoms, 80 k-points) to 2.0 min (36 atoms, 48 k-points) on 16 vCPUs, summing to 70 min.", "Together these used 19 vCPU-hours."]}}